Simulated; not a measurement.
{"formula": "CaNi2In2", "space_group": "C2/m", "property": "electric field gradients and quadrupole couplings", "method": {"name": "r²SCAN", "program": "our DFT code", "known_error": "In our tests on 74 crystals, 83 quadrupole couplings of various elements lay typically 10% from the measured ones, and within 25% four times in five, though small ones can be far off."}, "notes": ["The gradients are for atoms at rest. Vzz is the tensor's principal value of largest size. A coupling is the size of eQVzz/h, for the isotope's tabulated quadrupole moment Q (Stone, IAEA, INDC(NDS)-0833, 2021).", "Spin–orbit coupling is left out, which can move the gradients at and beside In. In our tests it moved some heavy elements' by next to nothing, and Bi's in Bi₂Se₃ by over half.", "The gradient at Ni is less sure than the known error says. In our repeats of gradients over 0.3 × 10²¹ V/m² that passed our other checks, our DFT code's and VASP's sizes differed by over a quarter at 17 of 48 sites of Ni and 12 of 44 of Ir, against 4% of all others."], "caution": "Some of these results are doubtful; see the notes after them.", "structure": {"cell": {"a": 10.238, "b": 4.035, "c": 4.997, "beta": 103.76}, "sites": [["Ca", "2a", 0, 0, 0], ["Ni", "4i", 0.2652, 0, 0.8824], ["In", "4i", 0.3481, 0, 0.4208]], "relaxed_in": "r²SCAN", "starting_structure": "a calculated one from the Alexandria database"}, "values": {"sites": {"Ca": {"Vzz_1e21_V_per_m2": -3.83, "asymmetry": 0.73, "isotope": "43Ca", "quadrupole_coupling_size_MHz": 3.78, "highest_NQR_line_MHz": 0.765}, "Ni": {"Vzz_1e21_V_per_m2": 1.4, "asymmetry": 0.24, "isotope": "61Ni", "quadrupole_coupling_size_MHz": 5.48, "highest_NQR_line_MHz": 2.77}, "In": {"Vzz_1e21_V_per_m2": -13.8, "asymmetry": 0.06, "Vzz_axis": "towards a neighbouring Ni", "isotope": "115In", "quadrupole_coupling_size_MHz": 258, "highest_NQR_line_MHz": 42.9}}}, "ground_state": {"method": "r²SCAN", "program": "our DFT code", "energy_above_hull_meV_per_atom": 64, "magnetic_order": "none"}, "notes_on_the_results": {"notes": ["By Löwdin's projections, In's p orbital along the axis of Vzz holds 0.91 electrons, and the two across it 0.72 each on average. These counts move charge from anions to cations, so they compare only between sites with like neighbours, and to about 0.03 electron. In our tests an imbalance of under 0.2 electron followed the gradient poorly.", "At Ca and Ni, a coarser mesh of k-points may change the gradient by up to a quarter, or by 0.04 × 10²¹ V/m² where it is small."]}, "run_times": {"this_property": ["Our DFT code, r²SCAN single point with electric field gradients, 2 runs (5 atoms): 16 s (2,000 k-points) and 31 s (4,320 k-points) on 16 vCPUs (AMD EPYC).", "Our DFT code, r²SCAN single point (5 atoms, 960 k-points): 30 s on 4 vCPUs (AMD EPYC).", "Together these used 15 vCPU-minutes."]}}